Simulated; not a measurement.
{"material": "amorphous As₄₁Ge₂₉Te₃₀", "nominal_atomic_percent": {"As": 41.0, "Ge": 29.0, "Te": 30.0}, "how_its_cells_were_made": "A learned potential (a NEP) cooled 6 melts of about 100 atoms (starting temperature 1200 K) at 0.7 K/ps, under 0.3 GPa, and another, PET-MAD, annealed them. VASP, in r²SCAN+rVV10 without spin, then relaxed each glass's atoms and volume at 0 K. The melts were cooled under a load, which was chosen to bring six trial glasses near their measured densities. So fast a quench leaves more disorder than a real glass has, and the composition may really crystallise or unmix.", "cell": "Number 3 of 6. One cell's values scatter about the glass's.", "atoms_in_the_cell": {"As": 40, "Ge": 28, "Te": 29}, "structure": {"method": "A learned potential's quench, last relaxed in r²SCAN+rVV10 by our DFT code.", "cubic_cell_side_angstrom": 13.969, "positions_angstrom": {"As": [[3.85, 11.65, 2.31], [7.47, 9.6, 11.46], [0.08, 4.43, 10.29], [1.58, 9.77, 9.04], [7.1, 3.98, 3.62], [8.6, 3.05, 5.48], [2.16, 2.15, 12.69], [2.71, 6.82, 11.46], [3.43, 5.56, 3.05], [10.55, 10.13, 8.2], [8.28, 7.73, 1.36], [3.27, 1.41, 2.54], [13.66, 0.28, 3.41], [13.78, 2.56, 13.65], [2.66, 7.26, 5.75], [2.11, 5.14, 1.0], [5.66, 3.58, 0.42], [11.94, 5.48, 6.61], [3.36, 0.03, 13.0], [13.91, 2.12, 6.79], [1.85, 5.79, 9.21], [2.48, 12.07, 9.28], [7.8, 12.1, 8.48], [13.88, 7.56, 0.03], [9.9, 12.35, 7.14], [13.17, 8.32, 11.74], [2.11, 9.92, 2.78], [12.76, 12.41, 9.82], [0.09, 3.93, 1.72], [13.62, 13.93, 11.5], [0.37, 7.34, 4.88], [9.06, 12.64, 10.51], [13.47, 5.04, 4.58], [5.59, 5.66, 1.83], [6.5, 1.97, 2.15], [2.35, 13.42, 1.27], [1.33, 3.63, 5.42], [0.51, 12.99, 8.13], [13.34, 7.43, 7.16], [3.76, 8.05, 3.7]], "Ge": [[8.81, 10.94, 4.34], [8.7, 2.23, 1.14], [1.11, 2.29, 3.32], [10.6, 8.02, 0.44], [7.58, 0.18, 11.73], [0.31, 11.43, 1.24], [6.84, 1.42, 5.91], [12.36, 6.12, 10.98], [10.81, 13.73, 9.05], [4.88, 12.73, 6.3], [3.55, 8.77, 10.16], [6.38, 0.08, 7.94], [2.52, 9.52, 6.74], [5.24, 5.14, 6.65], [1.79, 12.65, 11.63], [7.87, 7.62, 9.78], [6.99, 7.84, 13.18], [11.82, 9.19, 6.31], [12.74, 0.83, 1.13], [8.67, 11.36, 0.23], [8.95, 6.67, 6.1], [1.49, 10.9, 4.98], [4.39, 10.63, 13.97], [3.3, 3.03, 0.69], [10.5, 0.93, 2.21], [12.07, 6.03, 1.04], [12.8, 3.79, 8.21], [4.83, 5.81, 10.69]], "Te": [[10.64, 2.43, 9.04], [11.54, 1.46, 4.56], [6.6, 13.11, 13.93], [11.02, 4.9, 12.83], [3.71, 3.85, 9.39], [5.02, 10.15, 6.39], [10.61, 6.56, 9.15], [12.73, 9.2, 1.72], [5.33, 7.48, 8.66], [4.71, 2.79, 5.29], [9.26, 2.03, 12.53], [7.6, 4.22, 7.65], [6.56, 6.91, 4.88], [2.52, 13.31, 5.32], [7.19, 10.05, 2.14], [6.66, 13.25, 4.35], [10.77, 9.3, 12.12], [12.37, 12.73, 13.5], [12.91, 11.35, 5.31], [9.32, 4.57, 2.11], [1.52, 1.36, 8.75], [5.18, 10.73, 10.92], [5.56, 0.99, 10.24], [1.68, 10.42, 13.03], [10.32, 8.37, 4.31], [4.54, 7.78, 0.13], [10.32, 12.21, 2.33], [7.13, 5.49, 11.94], [8.3, 9.03, 7.42]]}}, "density": {"method": "The volume that VASP's r²SCAN+rVV10 gave after the learned potential's quench.", "known_error": "It was about 4% under the measured density in 32 chalcogenide glasses and films.", "g_per_cm3": 5.32}, "thermal_conductivity": {"method": "Calculated by the harmonic theory of Allen and Feldman, in r²SCAN+rVV10 without spin, by our plane-wave PAW DFT code. That relaxed the cell's atoms again at its volume, to 0.003 eV/Å, and found its force constants by perturbation theory, at 300 eV and Γ. They were interpolated to 4×4×4 wavevectors, with the long-ranged forces of the Born charges. A mode's diffusivity sums its couplings to the others by the heat flux, and we gave that sum's delta function a Gaussian's standard deviation of 0.42 meV, which is four spacings of the lower half of the modes. The modes have Bose–Einstein statistics, and the structure is frozen at every temperature. Anharmonicity, the long free paths of sound waves, any electrons' heat and a film's interfaces are left out.", "known_error": "It usually reads low, and it failed its check on changes. For about 35 chalcogenide glasses and films at room temperature, it gave a median of about 0.75 of the measured value, and 0.6 to 1.15 for eight in ten. Most bulk selenides read about 0.7, as did Ge₂Sb₂Te₅, the best-measured film, while one laboratory's films and two Te-rich glasses mostly read high. It followed the changes among bulk Ge–Ga–Se glasses, but among like tellurides it did worse than assuming none. Other temperatures are unchecked, and many such glasses soften or crystallise below 600 K.", "at_300_k_w_per_m_k": 0.179, "along_x_y_and_z_at_300_k_w_per_m_k": [0.177, 0.19, 0.169], "by_temperature_w_per_m_k": {"100 K": 0.162, "150 K": 0.172, "200 K": 0.176, "250 K": 0.178, "300 K": 0.179, "400 K": 0.18, "500 K": 0.18, "600 K": 0.181}}, "dielectric_response": {"method": "Perturbation theory in r²SCAN+rVV10 by our DFT code, on one shifted k-point, with the ions' part from the harmonic modes at Γ. One soft mode can dominate that part in a cell.", "known_error": "These weren't checked against measurements, and defect levels in a quenched cell's gap can inflate them. In 99 chalcogenide cells the electronic constant was a median 6% above that of a method in VASP, and the static one 9%. In this cell, the program warned that the k-points may be too few for this response.", "electronic_dielectric_constant": 19.3, "static_dielectric_constant": 28.9, "mean_born_charges_e": {"As": -0.16, "Ge": 1.99, "Te": -1.7}}, "run_times": ["r²SCAN+rVV10 relaxation, perturbation theory with a field and Allen–Feldman sums in our DFT code (97 atoms): 1,242 s on 16 vCPUs (AMD EPYC)."]}